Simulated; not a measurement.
{"formula": "Hg2GeSiAs4", "space_group": "I-4", "property": "point defect", "of": {"defect": "interstitial H"}, "method": {"name": "r²SCAN+rVV10 supercell at one k-point, searched from several starting structures in PBEsol, corrected for its size, and set against HSE06's band edges", "program": "VASP 6.6.1, with our DFT code for the band edges and the permittivity, and pydefect 0.10.1 for the correction", "known_error": "Hydrogen's levels were 0.07 eV from measured ones on average in eight semiconductors; formation energies were 0.5 eV off for Schottky and Frenkel pairs, nearly all in halides, and a like calculation of neutral oxygen vacancies was 0.8 eV off; those tests had no host whose gap r²SCAN closes."}, "notes": ["H₂ is taken as no richer than at 1000 K and 1 bar, and all else is at 0 K."], "caution": "Some of these results are doubtful; see the notes after them.", "values": {"host_band_gap_eV": 0.09, "stable_charges": [1, 0], "transition_levels": [{"charges": "+1/0", "above_valence_band_eV": 0.09, "below_conduction_band_eV": 0.0, "kind": "shallow donor"}], "formation_energy_with_fermi_level_at_valence_band_top_eV": {"+1": 1.04, "0": 1.13}, "formation_energy_with_fermi_level_in_mid_gap_eV": 1.09, "growth_for_these_energies": {"favours_the_defect": "most", "chemical_potentials_from_elements_at_0_K_eV": {"H": -0.71}, "in_equilibrium_with": ["H₂ gas at 1000 K and 1 bar"]}}, "structure": {"cell": {"a": 5.916, "c": 11.156}, "sites": [["Hg", "2a", 0, 0, 0], ["Hg", "2c", 0, 0.5, 0.25], ["Ge", "2b", 0, 0, 0.5], ["Si", "2d", 0, 0.5, 0.75], ["As", "8g", 0.2171, 0.2558, 0.6277]], "relaxed_in": "r²SCAN+rVV10", "starting_structure": "a calculated one from the Open Quantum Materials Database"}, "ground_state": {"method": "r²SCAN+rVV10", "program": "our DFT code", "energy_above_hull_meV_per_atom": 47, "magnetic_order": "none"}, "notes_on_the_results": {"notes": ["Charges from +1 to −1 were calculated, in a supercell of 48 atoms whose images lie 10.9 Å apart. There, at one mean-value k-point, away from Γ, VASP relaxed ten defect structures with PBEsol, and then, with r²SCAN+rVV10, the best at each charge that the defect held. A relaxation stops, often at its first step in the second functional, once it is predicted to gain under 4 meV more in the first or 8 meV in the second, and that gain is counted. One that runs out of steps may have up to 50 meV left. The size correction (after Kumagai and Oba) uses a static permittivity of 24, from our DFT code's perturbation theory with r²SCAN. That functional gives this crystal next to no gap, so the permittivity is a rough one, from a coarse k-mesh that avoids the points of high symmetry.", "Aligned by the mean electrostatic potential, HSE06's valence-band top lies 0.12 eV below r²SCAN+rVV10's, and its conduction-band bottom 0.05 eV below r²SCAN+rVV10's, whose gap is 0.02 eV with the supercell's settings. Since its bands meet or nearly do, r²SCAN+rVV10's edges needn't be the same states as HSE06's, so whatever rests on them is rough. Spin–orbit coupling is left out, and may narrow that gap by up to a few tenths of an eV. Unless it is said below, a deep level stays put while those edges move, so its depth changes by that edge's shift.", "The level (+1/0) is shallow: no deeper state of its electron was found by a search that began in PBEsol, and a hydrogen-like model with a calculated band mass of 0.067 free-electron masses binds it by under 0.01 eV.", "At a charge of +1, it has 1 As at 1.53 Å.", "With the Fermi level at the valence-band top, the formation energy is 2.04 eV at a charge of −1. By these runs that charge is never stable, and in a larger cell the defect may not keep it.", "The level (+1/0) lies so near the valence-band top that the charge +1 may not be stable. Only its likeliest places were calculated, so a lower one may have been missed. With so narrow a gap in r²SCAN the bands are far from parabolic, so the band mass is rough, and so is a shallow level's depth. Only the nearest neighbours are listed, so longer bonds may be left out.", "The remaining notes are on the crystal's structure and ground state.", "The ground state's bands, in r²SCAN+rVV10, touch or overlap only slightly, and that functional can close a real gap."]}, "run_times": {"this_property": ["Our DFT code, r²SCAN single point, 2 runs (8 atoms): 8 s (4×4×4 k-mesh) and 14 s (200 k-points) on 4 vCPUs (AMD EPYC).", "Our DFT code, r²SCAN single point with band energies, 5 runs (8 atoms): from 7 s (5×5×5 k-mesh, bands at 4 k-points) to 30 s (128 k-points, bands at 98 k-points) on 4 vCPUs (AMD EPYC), summing to 80 s.", "Our DFT code, r²SCAN single point with band energies (8 atoms, 128 k-points, bands at 545 k-points): 30 s on 16 vCPUs (AMD EPYC).", "Our DFT code, HSE06 single point with band energies, 4 runs (8 atoms, 75 k-points, bands at 3 k-points): 66 s to 1.8 min each on 16 vCPUs (AMD EPYC), summing to 5.3 min.", "Our DFT code, r²SCAN DFPT permittivity and Born charges with their ground state (8 atoms, 4×4×4 k-mesh): 3.0 min on 16 vCPUs (AMD EPYC).", "Our DFT code, r²SCAN DFPT Γ-point phonons with their ground state (8 atoms, 4×4×4 k-mesh): 11 min on 16 vCPUs (AMD EPYC).", "pydefect, finite-size charge corrections, 10 runs: 2 to 3 s each on 4 vCPUs (AMD EPYC), summing to 21 s.", "Its runs, timed or not, include those on the perfect crystal, and any on an element, but not those behind its hull of competing phases."]}}